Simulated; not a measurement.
{"series": "ZrO2 with n uncompensated anion vacancies, in a cell of 32 formula units, as a (001) film at -2% strain", "what_changes": "the number n", "about": "These values are gathered from the members' own records, and the series may have further members that aren't given here. A pair of members is compared in the methods that have both. The methods disagree on it if two put it in opposite orders, each by more than any stated margin, and it's otherwise too close to tell if one is within that margin. Signs are counted likewise. A percentage is null where the mean size is within the margin. Agreement between methods doesn't show that they're right.", "quantities": [{"quantity": "the monoclinic (P2₁/c) phase's energy over that of the polar phase in the film's named orientation, in meV per formula unit", "methods_and_checks": ["DFT, from structures that the learned potential PET-MAD proposed. Each semilocal functional has its own relaxations, and any other method is a single point on those of r²SCAN+rVV10. A film is a bulk cell, strained from its own composition's stress-free polar phase. This phase takes its lowest orientation on that plane in r²SCAN+rVV10, while the polar one that it's set against isn't turned. The other methods mostly keep that orientation, which needn't be their lowest. The nearest checks against measurements follow, for r²SCAN+rVV10. The tetragonal phase's energy over the monoclinic's at 0 K, against the heats of that change in hot HfO2 and ZrO2: 28% too high on 2 values (mark 30%); the change is 98% off. This missed our marks. Whether the dopants with which one lab found a high remanent polarisation (Y, La, Sr, Ba, Nd, Sm and Er) favour polar over monoclinic HfO2, at 6.25%, more than those with a low one (Al, Ga, In, Mg, Co and Ni): 42 of 42 pairs go the right way. This met our marks. The order within either group wasn't tested. Which way HfO2's phases move with more Y, Sr, Ba, Mg or Ce, against experiment: 5 of 6 go the right way. This met our marks. The wrong one is Mg's."], "members": [{"member": "n = 0 (Zr32O64)", "r²SCAN+rVV10": -26.5, "r²SCAN": -41.6, "PBEsol": -42.6, "LDA": -28.9, "HSE06": -49.4, "RPA@r²SCAN": -27.8}, {"member": "n = 1 (Zr32O63)", "r²SCAN+rVV10": -20.8, "r²SCAN": -35.5, "PBEsol": -36.4, "LDA": -23.0, "HSE06": -43.3}, {"member": "n = 2 (Zr32O62)", "r²SCAN+rVV10": -20.6, "r²SCAN": -35.6, "PBEsol": -34.9, "LDA": -22.7, "HSE06": -43.4}], "agreement": {"margin": 2.0, "all methods": {"on_each_member's_sign": {"agree": 3, "disagree": 0}, "on_each_pair's_order": {"agree": 2, "disagree": 0, "too_close_to_tell": 1}}, "r²SCAN against r²SCAN+rVV10": {"on_each_member's_sign": {"agree": 3, "disagree": 0}, "on_each_pair's_order": {"agree": 2, "disagree": 0, "too_close_to_tell": 1}, "mean_difference": -14.9, "mean_absolute_difference_as_percent_of_the_mean_size": 66.0, "mean_absolute_difference_in_changes_between_members_as_percent_of_their_mean_size": 6.8}, "PBEsol against r²SCAN+rVV10": {"on_each_member's_sign": {"agree": 3, "disagree": 0}, "on_each_pair's_order": {"agree": 2, "disagree": 0, "too_close_to_tell": 1}, "mean_difference": -15.3, "mean_absolute_difference_as_percent_of_the_mean_size": 67.7, "mean_absolute_difference_in_changes_between_members_as_percent_of_their_mean_size": 30.5}, "LDA against r²SCAN+rVV10": {"on_each_member's_sign": {"agree": 3, "disagree": 0}, "on_each_pair's_order": {"agree": 2, "disagree": 0, "too_close_to_tell": 1}, "mean_difference": -2.23, "mean_absolute_difference_as_percent_of_the_mean_size": 9.9, "mean_absolute_difference_in_changes_between_members_as_percent_of_their_mean_size": 5.1}, "HSE06 against r²SCAN+rVV10": {"on_each_member's_sign": {"agree": 3, "disagree": 0}, "on_each_pair's_order": {"agree": 2, "disagree": 0, "too_close_to_tell": 1}, "mean_difference": -22.7, "mean_absolute_difference_as_percent_of_the_mean_size": 100.4, "mean_absolute_difference_in_changes_between_members_as_percent_of_their_mean_size": 6.8}}}, {"quantity": "the tetragonal (P4₂/nmc) phase's energy over that of the polar phase in the film's named orientation, in meV per formula unit", "methods_and_checks": ["DFT, from structures that the learned potential PET-MAD proposed. Each semilocal functional has its own relaxations, and any other method is a single point on those of r²SCAN+rVV10. A film is a bulk cell, strained from its own composition's stress-free polar phase. This phase takes its lowest orientation on that plane in r²SCAN+rVV10, while the polar one that it's set against isn't turned. The other methods mostly keep that orientation, which needn't be their lowest. The nearest checks against measurements follow, for r²SCAN+rVV10. The tetragonal phase's energy over the monoclinic's at 0 K, against the heats of that change in hot HfO2 and ZrO2: 28% too high on 2 values (mark 30%); the change is 98% off. This missed our marks. Whether the dopants with which one lab found a high remanent polarisation (Y, La, Sr, Ba, Nd, Sm and Er) favour polar over monoclinic HfO2, at 6.25%, more than those with a low one (Al, Ga, In, Mg, Co and Ni): 42 of 42 pairs go the right way. This met our marks. The order within either group wasn't tested. Which way HfO2's phases move with more Y, Sr, Ba, Mg or Ce, against experiment: 5 of 6 go the right way. This met our marks. The wrong one is Mg's."], "members": [{"member": "n = 0 (Zr32O64)", "r²SCAN+rVV10": 18.0, "r²SCAN": 23.3, "PBEsol": 15.4, "LDA": -4.6, "HSE06": 22.2, "RPA@r²SCAN": 14.2}, {"member": "n = 1 (Zr32O63)", "r²SCAN+rVV10": 13.3, "r²SCAN": 18.3, "PBEsol": 11.8, "LDA": -7.9, "HSE06": 17.7}, {"member": "n = 2 (Zr32O62)", "r²SCAN+rVV10": 5.8, "r²SCAN": 10.8, "PBEsol": 6.0, "LDA": -13.8, "HSE06": 10.4}], "agreement": {"margin": 2.0, "all methods": {"on_each_member's_sign": {"agree": 0, "disagree": 3}, "on_each_pair's_order": {"agree": 3, "disagree": 0}}, "r²SCAN against r²SCAN+rVV10": {"on_each_member's_sign": {"agree": 3, "disagree": 0}, "on_each_pair's_order": {"agree": 3, "disagree": 0}, "mean_difference": 5.1, "mean_absolute_difference_as_percent_of_the_mean_size": 41.2, "mean_absolute_difference_in_changes_between_members_as_percent_of_their_mean_size": 2.5}, "PBEsol against r²SCAN+rVV10": {"on_each_member's_sign": {"agree": 3, "disagree": 0}, "on_each_pair's_order": {"agree": 3, "disagree": 0}, "mean_difference": -1.3, "mean_absolute_difference_as_percent_of_the_mean_size": 11.6, "mean_absolute_difference_in_changes_between_members_as_percent_of_their_mean_size": 23.0}, "LDA against r²SCAN+rVV10": {"on_each_member's_sign": {"agree": 0, "disagree": 3}, "on_each_pair's_order": {"agree": 3, "disagree": 0}, "mean_difference": -21.1, "mean_absolute_difference_as_percent_of_the_mean_size": 170.9, "mean_absolute_difference_in_changes_between_members_as_percent_of_their_mean_size": 24.6}, "HSE06 against r²SCAN+rVV10": {"on_each_member's_sign": {"agree": 3, "disagree": 0}, "on_each_pair's_order": {"agree": 3, "disagree": 0}, "mean_difference": 4.4, "mean_absolute_difference_as_percent_of_the_mean_size": 35.6, "mean_absolute_difference_in_changes_between_members_as_percent_of_their_mean_size": 3.3}}}, {"quantity": "the best-oriented polar phase's energy over that of the polar phase in the film's named orientation, in meV per formula unit", "methods_and_checks": ["DFT, from structures that the learned potential PET-MAD proposed. Each semilocal functional has its own relaxations, and any other method is a single point on those of r²SCAN+rVV10. A film is a bulk cell, strained from its own composition's stress-free polar phase. This phase takes its lowest orientation on that plane in r²SCAN+rVV10, while the polar one that it's set against isn't turned. The other methods mostly keep that orientation, which needn't be their lowest. The nearest checks against measurements follow, for r²SCAN+rVV10. The tetragonal phase's energy over the monoclinic's at 0 K, against the heats of that change in hot HfO2 and ZrO2: 28% too high on 2 values (mark 30%); the change is 98% off. This missed our marks. Whether the dopants with which one lab found a high remanent polarisation (Y, La, Sr, Ba, Nd, Sm and Er) favour polar over monoclinic HfO2, at 6.25%, more than those with a low one (Al, Ga, In, Mg, Co and Ni): 42 of 42 pairs go the right way. This met our marks. The order within either group wasn't tested. Which way HfO2's phases move with more Y, Sr, Ba, Mg or Ce, against experiment: 5 of 6 go the right way. This met our marks. The wrong one is Mg's."], "members": [{"member": "n = 0 (Zr32O64)", "r²SCAN+rVV10": -23.3, "r²SCAN": -21.9, "PBEsol": -22.2, "LDA": -24.1, "HSE06": -19.8, "RPA@r²SCAN": -14.3}, {"member": "n = 1 (Zr32O63)", "r²SCAN+rVV10": -21.6, "r²SCAN": -20.9, "PBEsol": -21.1, "LDA": -22.6, "HSE06": -18.1}, {"member": "n = 2 (Zr32O62)", "r²SCAN+rVV10": -19.8, "r²SCAN": -19.5, "PBEsol": -19.2, "LDA": -20.4, "HSE06": -16.6}], "agreement": {"margin": 2.0, "all methods": {"on_each_member's_sign": {"agree": 3, "disagree": 0}, "on_each_pair's_order": {"agree": 1, "disagree": 0, "too_close_to_tell": 2}}, "r²SCAN against r²SCAN+rVV10": {"on_each_member's_sign": {"agree": 3, "disagree": 0}, "on_each_pair's_order": {"agree": 1, "disagree": 0, "too_close_to_tell": 2}, "mean_difference": 0.8, "mean_absolute_difference_as_percent_of_the_mean_size": 3.7, "mean_absolute_difference_in_changes_between_members_as_percent_of_their_mean_size": 31.4}, "PBEsol against r²SCAN+rVV10": {"on_each_member's_sign": {"agree": 3, "disagree": 0}, "on_each_pair's_order": {"agree": 1, "disagree": 0, "too_close_to_tell": 2}, "mean_difference": 0.733, "mean_absolute_difference_as_percent_of_the_mean_size": 3.4, "mean_absolute_difference_in_changes_between_members_as_percent_of_their_mean_size": 17.1}, "LDA against r²SCAN+rVV10": {"on_each_member's_sign": {"agree": 3, "disagree": 0}, "on_each_pair's_order": {"agree": 1, "disagree": 0, "too_close_to_tell": 2}, "mean_difference": -0.8, "mean_absolute_difference_as_percent_of_the_mean_size": 3.7, "mean_absolute_difference_in_changes_between_members_as_percent_of_their_mean_size": 11.4}, "HSE06 against r²SCAN+rVV10": {"on_each_member's_sign": {"agree": 3, "disagree": 0}, "on_each_pair's_order": {"agree": 1, "disagree": 0, "too_close_to_tell": 2}, "mean_difference": 3.4, "mean_absolute_difference_as_percent_of_the_mean_size": 15.8, "mean_absolute_difference_in_changes_between_members_as_percent_of_their_mean_size": 8.6}}}, {"quantity": "the polar phase's gap, in eV", "methods_and_checks": ["DFT, from structures that the learned potential PET-MAD proposed. Each semilocal functional has its own relaxations, and any other method is a single point on those of r²SCAN+rVV10. A film is a bulk cell, strained from its own composition's stress-free polar phase. The gap counts a defect's level. The nearest checks against measurements follow. The HSE06 gap, against a film of Hf0.5Zr0.5O2: 6% too high on 1 value (mark 10%). This met our marks."], "members": [{"member": "n = 0 (Zr32O64)", "r²SCAN+rVV10": 4.37, "r²SCAN": 4.37, "PBEsol": 3.82, "LDA": 3.86, "HSE06": 5.49, "G₀W₀@r²SCAN": 5.78}, {"member": "n = 1 (Zr32O63)", "r²SCAN+rVV10": 1.76, "r²SCAN": 1.74, "PBEsol": 1.41, "LDA": 1.37, "HSE06": 2.39}, {"member": "n = 2 (Zr32O62)", "r²SCAN+rVV10": 1.65, "r²SCAN": 1.63, "PBEsol": 1.32, "LDA": 1.28, "HSE06": 2.28}], "agreement": {"margin": 0.03, "all methods": {"on_each_member's_sign": {"agree": 3, "disagree": 0}, "on_each_pair's_order": {"agree": 3, "disagree": 0}}, "r²SCAN against r²SCAN+rVV10": {"on_each_member's_sign": {"agree": 3, "disagree": 0}, "on_each_pair's_order": {"agree": 3, "disagree": 0}, "mean_difference": -0.0133, "mean_absolute_difference_as_percent_of_the_mean_size": 0.5, "mean_absolute_difference_in_changes_between_members_as_percent_of_their_mean_size": 0.7}, "PBEsol against r²SCAN+rVV10": {"on_each_member's_sign": {"agree": 3, "disagree": 0}, "on_each_pair's_order": {"agree": 3, "disagree": 0}, "mean_difference": -0.41, "mean_absolute_difference_as_percent_of_the_mean_size": 15.8, "mean_absolute_difference_in_changes_between_members_as_percent_of_their_mean_size": 8.1}, "LDA against r²SCAN+rVV10": {"on_each_member's_sign": {"agree": 3, "disagree": 0}, "on_each_pair's_order": {"agree": 3, "disagree": 0}, "mean_difference": -0.423, "mean_absolute_difference_as_percent_of_the_mean_size": 16.3, "mean_absolute_difference_in_changes_between_members_as_percent_of_their_mean_size": 5.1}, "HSE06 against r²SCAN+rVV10": {"on_each_member's_sign": {"agree": 3, "disagree": 0}, "on_each_pair's_order": {"agree": 3, "disagree": 0}, "mean_difference": 0.793, "mean_absolute_difference_as_percent_of_the_mean_size": 30.6, "mean_absolute_difference_in_changes_between_members_as_percent_of_their_mean_size": 18.0}}}, {"quantity": "the barrier to uniform reversal by the tetragonal structure, in meV per formula unit", "methods_and_checks": ["DFT, from structures that the learned potential PET-MAD proposed. Each semilocal functional has its own relaxations, and any other method is a single point on those of r²SCAN+rVV10. A film is a bulk cell, strained from its own composition's stress-free polar phase. A barrier is its top over the starting state, so it leaves out the larger climb from any lower structure on the way. Barriers have no measured values. The nearest checks against measurements follow, for r²SCAN+rVV10. The steepest slope of a uniform reversal's energy against its polarisation, on the route where it's least, against the coercive fields along c of (111) HfO2 films with Ce, Y or Zr: 7.7 times as large on 5 values (mark 50%). This missed our marks. Films switch by nuclei and moving walls."], "members": [{"member": "n = 0 (Zr32O64)", "r²SCAN+rVV10": 46.6, "r²SCAN": 45.4, "PBEsol": 43.5, "LDA": 38.8, "HSE06": 42.7, "RPA@r²SCAN": 47.1}, {"member": "n = 1 (Zr32O63)", "r²SCAN+rVV10": 43.6, "r²SCAN": 42.2, "PBEsol": 41.2, "LDA": 36.8, "HSE06": 39.6}, {"member": "n = 2 (Zr32O62)", "r²SCAN+rVV10": 44.1, "r²SCAN": 42.6, "PBEsol": 42.7, "LDA": 38.6, "HSE06": 39.8}], "agreement": {"margin": 2.0, "all methods": {"on_each_member's_sign": {"agree": 3, "disagree": 0}, "on_each_pair's_order": {"agree": 0, "disagree": 0, "too_close_to_tell": 3}}, "r²SCAN against r²SCAN+rVV10": {"on_each_member's_sign": {"agree": 3, "disagree": 0}, "on_each_pair's_order": {"agree": 2, "disagree": 0, "too_close_to_tell": 1}, "mean_difference": -1.37, "mean_absolute_difference_as_percent_of_the_mean_size": 3.1, "mean_absolute_difference_in_changes_between_members_as_percent_of_their_mean_size": null}, "PBEsol against r²SCAN+rVV10": {"on_each_member's_sign": {"agree": 3, "disagree": 0}, "on_each_pair's_order": {"agree": 1, "disagree": 0, "too_close_to_tell": 2}, "mean_difference": -2.3, "mean_absolute_difference_as_percent_of_the_mean_size": 5.1, "mean_absolute_difference_in_changes_between_members_as_percent_of_their_mean_size": null}, "LDA against r²SCAN+rVV10": {"on_each_member's_sign": {"agree": 3, "disagree": 0}, "on_each_pair's_order": {"agree": 0, "disagree": 0, "too_close_to_tell": 3}, "mean_difference": -6.7, "mean_absolute_difference_as_percent_of_the_mean_size": 15.0, "mean_absolute_difference_in_changes_between_members_as_percent_of_their_mean_size": null}, "HSE06 against r²SCAN+rVV10": {"on_each_member's_sign": {"agree": 3, "disagree": 0}, "on_each_pair's_order": {"agree": 2, "disagree": 0, "too_close_to_tell": 1}, "mean_difference": -4.07, "mean_absolute_difference_as_percent_of_the_mean_size": 9.1, "mean_absolute_difference_in_changes_between_members_as_percent_of_their_mean_size": null}}}, {"quantity": "the barrier to uniform reversal across the cation planes, in meV per formula unit", "methods_and_checks": ["DFT, from structures that the learned potential PET-MAD proposed. Each semilocal functional has its own relaxations, and any other method is a single point on those of r²SCAN+rVV10. A film is a bulk cell, strained from its own composition's stress-free polar phase. A barrier is its top over the starting state, so it leaves out the larger climb from any lower structure on the way. Barriers have no measured values. The nearest checks against measurements follow, for r²SCAN+rVV10. The steepest slope of a uniform reversal's energy against its polarisation, on the route where it's least, against the coercive fields along c of (111) HfO2 films with Ce, Y or Zr: 7.7 times as large on 5 values (mark 50%). This missed our marks. Films switch by nuclei and moving walls."], "members": [{"member": "n = 0 (Zr32O64)", "note": "Its own record lists a doubt. In LDA the band across the cation planes settled on another way than in r²SCAN+rVV10, so its top (114.5 meV per formula unit) isn't counted as this route's barrier.", "r²SCAN+rVV10": 123.2, "r²SCAN": 132.4, "PBEsol": 130.0, "HSE06": 152.2, "RPA@r²SCAN": 143.8}, {"member": "n = 1 (Zr32O63)", "r²SCAN+rVV10": 107.0, "r²SCAN": 119.2, "PBEsol": 108.8, "LDA": 106.4, "HSE06": 137.2}, {"member": "n = 2 (Zr32O62)", "r²SCAN+rVV10": 102.4, "r²SCAN": 115.5, "PBEsol": 103.7, "LDA": 99.4, "HSE06": 133.7}], "agreement": {"margin": 2.0, "all methods": {"on_each_member's_sign": {"agree": 3, "disagree": 0}, "on_each_pair's_order": {"agree": 3, "disagree": 0}}, "r²SCAN against r²SCAN+rVV10": {"on_each_member's_sign": {"agree": 3, "disagree": 0}, "on_each_pair's_order": {"agree": 3, "disagree": 0}, "mean_difference": 11.5, "mean_absolute_difference_as_percent_of_the_mean_size": 10.4, "mean_absolute_difference_in_changes_between_members_as_percent_of_their_mean_size": 18.7}, "PBEsol against r²SCAN+rVV10": {"on_each_member's_sign": {"agree": 3, "disagree": 0}, "on_each_pair's_order": {"agree": 3, "disagree": 0}, "mean_difference": 3.3, "mean_absolute_difference_as_percent_of_the_mean_size": 3.0, "mean_absolute_difference_in_changes_between_members_as_percent_of_their_mean_size": 26.4}, "HSE06 against r²SCAN+rVV10": {"on_each_member's_sign": {"agree": 3, "disagree": 0}, "on_each_pair's_order": {"agree": 3, "disagree": 0}, "mean_difference": 30.2, "mean_absolute_difference_as_percent_of_the_mean_size": 27.2, "mean_absolute_difference_in_changes_between_members_as_percent_of_their_mean_size": 11.1}, "LDA against r²SCAN+rVV10": {"on_each_member's_sign": {"agree": 2, "disagree": 0}, "on_each_pair's_order": {"agree": 1, "disagree": 0}, "mean_difference": -1.8, "mean_absolute_difference_as_percent_of_the_mean_size": 1.7, "mean_absolute_difference_in_changes_between_members_as_percent_of_their_mean_size": 52.2}}}, {"quantity": "the barrier on the lowest free path found, in meV per formula unit", "methods_and_checks": ["DFT, from structures that the learned potential PET-MAD proposed. Each semilocal functional has its own relaxations, and any other method is a single point on those of r²SCAN+rVV10. A film is a bulk cell, strained from its own composition's stress-free polar phase. A barrier is its top over the starting state, so it leaves out the larger climb from any lower structure on the way. On a free path the rows of atoms needn't reverse in step, so its barrier depends on the cell's size. The main method is r²SCAN+rVV10. The other methods have only the saddle that is highest in the main one. Barriers have no measured values. The nearest checks against measurements follow, for r²SCAN+rVV10. The steepest slope of a uniform reversal's energy against its polarisation, on the route where it's least, against the coercive fields along c of (111) HfO2 films with Ce, Y or Zr: 7.7 times as large on 5 values (mark 50%). This missed our marks. Films switch by nuclei and moving walls."], "members": [{"member": "n = 0 (Zr32O64)", "note": "Its own record lists a doubt. In PET-MAD the free path passes through a structure 31 meV per formula unit below both polar states. The barrier that is given counts from the start, and the climb out of that structure is larger.", "r²SCAN+rVV10": 27.7, "r²SCAN": 27.8, "PBEsol": 25.8, "LDA": 29.5, "HSE06": 31.3}, {"member": "n = 1 (Zr32O63)", "note": "Its own record lists a doubt. In PET-MAD the free path passes through a structure 31 meV per formula unit below both polar states. The barrier that is given counts from the start, and the climb out of that structure is larger.", "r²SCAN+rVV10": 27.7, "r²SCAN": 28.7, "PBEsol": 26.1, "LDA": 28.9, "HSE06": 32.5}, {"member": "n = 2 (Zr32O62)", "note": "Its own record lists a doubt. In PET-MAD the free path passes through a structure 31 meV per formula unit below both polar states. The barrier that is given counts from the start, and the climb out of that structure is larger.", "r²SCAN+rVV10": 29.5, "r²SCAN": 29.8, "PBEsol": 27.4, "LDA": 30.5, "HSE06": 33.3}], "agreement": {"margin": 2.0, "all methods": {"on_each_member's_sign": {"agree": 3, "disagree": 0}, "on_each_pair's_order": {"agree": 0, "disagree": 0, "too_close_to_tell": 3}}, "r²SCAN against r²SCAN+rVV10": {"on_each_member's_sign": {"agree": 3, "disagree": 0}, "on_each_pair's_order": {"agree": 0, "disagree": 0, "too_close_to_tell": 3}, "mean_difference": 0.467, "mean_absolute_difference_as_percent_of_the_mean_size": 1.6, "mean_absolute_difference_in_changes_between_members_as_percent_of_their_mean_size": null}, "PBEsol against r²SCAN+rVV10": {"on_each_member's_sign": {"agree": 3, "disagree": 0}, "on_each_pair's_order": {"agree": 0, "disagree": 0, "too_close_to_tell": 3}, "mean_difference": -1.87, "mean_absolute_difference_as_percent_of_the_mean_size": 6.6, "mean_absolute_difference_in_changes_between_members_as_percent_of_their_mean_size": null}, "LDA against r²SCAN+rVV10": {"on_each_member's_sign": {"agree": 3, "disagree": 0}, "on_each_pair's_order": {"agree": 0, "disagree": 0, "too_close_to_tell": 3}, "mean_difference": 1.33, "mean_absolute_difference_as_percent_of_the_mean_size": 4.7, "mean_absolute_difference_in_changes_between_members_as_percent_of_their_mean_size": null}, "HSE06 against r²SCAN+rVV10": {"on_each_member's_sign": {"agree": 3, "disagree": 0}, "on_each_pair's_order": {"agree": 0, "disagree": 0, "too_close_to_tell": 3}, "mean_difference": 4.07, "mean_absolute_difference_as_percent_of_the_mean_size": 14.4, "mean_absolute_difference_in_changes_between_members_as_percent_of_their_mean_size": null}}}, {"quantity": "the polarisation that reverses by the tetragonal structure, in μC/cm²", "methods_and_checks": ["DFT, from structures that the learned potential PET-MAD proposed. Each semilocal functional has its own relaxations, and any other method is a single point on those of r²SCAN+rVV10. A film is a bulk cell, strained from its own composition's stress-free polar phase. The nearest checks against measurements follow, for r²SCAN+rVV10. The polarisation by the tetragonal route, against spontaneous ones inferred from Y-doped HfO2 films: 12% off on 3 values (mark 20%). This met our marks. That polarisation, against √3 times the remanent one of (111) HfO2 films with Ce, Y or Zr: 2.1 times as large on 5 values (mark 20%); the changes are 46% off; 2 of 2 go the right way. This missed our marks. A remanent value counts only the part of a film that is polar and switches."], "members": [{"member": "n = 0 (Zr32O64)", "r²SCAN+rVV10": 60.7, "r²SCAN": 59.1, "PBEsol": 61.0, "LDA": 62.0}, {"member": "n = 1 (Zr32O63)", "r²SCAN+rVV10": 61.2, "r²SCAN": 59.5, "PBEsol": 61.6, "LDA": 62.7}, {"member": "n = 2 (Zr32O62)", "r²SCAN+rVV10": 61.8, "r²SCAN": 60.1, "PBEsol": 62.5, "LDA": 63.6}], "agreement": {"margin": 0.3, "all methods": {"on_each_member's_sign": {"agree": 3, "disagree": 0}, "on_each_pair's_order": {"agree": 3, "disagree": 0}}, "r²SCAN against r²SCAN+rVV10": {"on_each_member's_sign": {"agree": 3, "disagree": 0}, "on_each_pair's_order": {"agree": 3, "disagree": 0}, "mean_difference": -1.67, "mean_absolute_difference_as_percent_of_the_mean_size": 2.7, "mean_absolute_difference_in_changes_between_members_as_percent_of_their_mean_size": 9.1}, "PBEsol against r²SCAN+rVV10": {"on_each_member's_sign": {"agree": 3, "disagree": 0}, "on_each_pair's_order": {"agree": 3, "disagree": 0}, "mean_difference": 0.467, "mean_absolute_difference_as_percent_of_the_mean_size": 0.8, "mean_absolute_difference_in_changes_between_members_as_percent_of_their_mean_size": 36.4}, "LDA against r²SCAN+rVV10": {"on_each_member's_sign": {"agree": 3, "disagree": 0}, "on_each_pair's_order": {"agree": 3, "disagree": 0}, "mean_difference": 1.53, "mean_absolute_difference_as_percent_of_the_mean_size": 2.5, "mean_absolute_difference_in_changes_between_members_as_percent_of_their_mean_size": 45.5}}}, {"quantity": "the polarisation that reverses across the cation planes, in μC/cm²", "methods_and_checks": ["DFT, from structures that the learned potential PET-MAD proposed. Each semilocal functional has its own relaxations, and any other method is a single point on those of r²SCAN+rVV10. A film is a bulk cell, strained from its own composition's stress-free polar phase. The nearest checks against measurements follow, for r²SCAN+rVV10. The polarisation by the tetragonal route, against spontaneous ones inferred from Y-doped HfO2 films: 12% off on 3 values (mark 20%). This met our marks. That polarisation, against √3 times the remanent one of (111) HfO2 films with Ce, Y or Zr: 2.1 times as large on 5 values (mark 20%); the changes are 46% off; 2 of 2 go the right way. This missed our marks. A remanent value counts only the part of a film that is polar and switches."], "members": [{"member": "n = 0 (Zr32O64)", "r²SCAN+rVV10": 64.4, "r²SCAN": 65.3, "PBEsol": 64.7, "LDA": 65.6}, {"member": "n = 1 (Zr32O63)", "r²SCAN+rVV10": 63.9, "r²SCAN": 65.0, "PBEsol": 64.1, "LDA": 64.9}, {"member": "n = 2 (Zr32O62)", "r²SCAN+rVV10": 63.3, "r²SCAN": 64.5, "PBEsol": 63.4, "LDA": 64.1}], "agreement": {"margin": 0.3, "all methods": {"on_each_member's_sign": {"agree": 3, "disagree": 0}, "on_each_pair's_order": {"agree": 2, "disagree": 0, "too_close_to_tell": 1}}, "r²SCAN against r²SCAN+rVV10": {"on_each_member's_sign": {"agree": 3, "disagree": 0}, "on_each_pair's_order": {"agree": 2, "disagree": 0, "too_close_to_tell": 1}, "mean_difference": 1.07, "mean_absolute_difference_as_percent_of_the_mean_size": 1.7, "mean_absolute_difference_in_changes_between_members_as_percent_of_their_mean_size": 27.3}, "PBEsol against r²SCAN+rVV10": {"on_each_member's_sign": {"agree": 3, "disagree": 0}, "on_each_pair's_order": {"agree": 3, "disagree": 0}, "mean_difference": 0.2, "mean_absolute_difference_as_percent_of_the_mean_size": 0.3, "mean_absolute_difference_in_changes_between_members_as_percent_of_their_mean_size": 18.2}, "LDA against r²SCAN+rVV10": {"on_each_member's_sign": {"agree": 3, "disagree": 0}, "on_each_pair's_order": {"agree": 3, "disagree": 0}, "mean_difference": 1.0, "mean_absolute_difference_as_percent_of_the_mean_size": 1.6, "mean_absolute_difference_in_changes_between_members_as_percent_of_their_mean_size": 36.4}}}]}